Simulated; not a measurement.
{"formula": "BaIn2O4", "space_group": "P2_1/m", "property": "point defect", "of": {"defect": "interstitial Ba"}, "method": {"name": "HSE06 supercell at one k-point, with the atoms held where r²SCAN left them after a search in PBEsol, and corrected for its size", "program": "VASP 6.6.1, with our DFT code for the band gap and the permittivities, and pydefect 0.10.1 for the correction"}, "notes": ["Charges from +2 to 0 were calculated, in a supercell of 70 atoms whose images lie 10.2 Å apart. There, at one mean-value k-point, away from Γ, VASP relaxed six defect structures with PBEsol, and then, with r²SCAN, the best at each charge that the defect held. A relaxation stops, often at its first step in the second functional, once it is predicted to gain under 4 meV more in the first or 8 meV in the second, and that gain is counted. One that runs out of steps may have up to 50 meV left. The size correction (after Kumagai and Oba) uses a static permittivity of 10.5 to 13.6 by axis.", "Only its likeliest places were calculated, so a lower one may have been missed. Only the nearest neighbours are listed, so longer bonds may be left out.", "The remaining notes are on the crystal's structure and ground state.", "The gap in r²SCAN is typically 20 to 30% too narrow, by our tests."], "caution": "Some of these results are doubtful; see the notes after them.", "structure": {"cell": {"a": 6.379, "b": 4.352, "c": 8.09, "beta": 101.19}, "sites": [["Ba", "2e", 0.2315, 0.25, 0.4267], ["In", "2e", 0.3457, 0.25, 0.8684], ["In", "2e", 0.8442, 0.25, 0.8883], ["O", "2e", 0.0396, 0.25, 0.6946], ["O", "2e", 0.1454, 0.25, 0.0702], ["O", "2e", 0.5593, 0.25, 0.6895], ["O", "2e", 0.6376, 0.25, 0.0693]], "relaxed_in": "r²SCAN", "starting_structure": "a calculated one from the Open Quantum Materials Database"}, "values": {"host_band_gap_eV": 3.7, "stable_charges": [2, 1, 0], "further_charges_may_be_stable": true, "transition_levels": [{"charges": "+2/+1", "above_valence_band_eV": 3.58, "below_conduction_band_eV": 0.12, "kind": "shallow donor"}, {"charges": "+1/0", "above_valence_band_eV": 3.67, "below_conduction_band_eV": 0.03, "kind": "shallow donor"}]}, "ground_state": {"method": "r²SCAN", "program": "our DFT code", "energy_above_hull_meV_per_atom": 0, "magnetic_order": "none"}, "notes_on_the_results": {"notes": ["VASP then ran HSE06 on two of the defect's structures and on the perfect cell, with the atoms held. Those are the states that were stable in r²SCAN or might become so, and the hybrid hasn't tested any other charge. The valence-band top is the perfect cell's highest level, moved by r²SCAN's step from its k-point to the true top, and the gap of 3.7 eV is HSE06's by our DFT code.", "As the Fermi level rises through the gap, the defect's charge goes from +2 to +1, then 0. (+2/+1) is shallow: no deeper state of its electron was found, and a hydrogen-like model with a calculated band mass of 0.34 free-electron masses binds it by roughly 0.12 eV. (+1/0) is shallow: no deeper state of its electron was found, and a hydrogen-like model with a calculated band mass of 0.34 free-electron masses binds it by roughly 0.03 eV. No negative state was found to be stable in the gap.", "Counting from the valence-band top, the study from r²SCAN's energies, in the same gap, has (+2/+1) shallow, about 0.12 eV from the conduction-band bottom by a hydrogen-like model; (+1/0) shallow, about 0.03 eV from the conduction-band bottom by a hydrogen-like model.", "At a charge of +2, it has 7 O at 2.48 to 2.85 Å.", "In HSE06 some of the charge is in a band at a charge of +1, so that state is left out.", "No run was made at a negative charge, since the search stops where PBEsol shows no level of the defect's own for more electrons, so such a state isn't ruled out.", "These further numbers aren't settled. A state at a charge of +1 isn't counted, since some of the charge is in a band. If it is counted, then by HSE06's own states, at +2 and +1, (+2/+1) lies 0.27 eV inside the conduction band. The energy of so spread an electron depends on the cell. At its one k-point, the perfect crystal's lowest empty level lies 0.70 eV above the conduction-band bottom, and the electron gains up to 0.12 eV by exchange with itself.", "A shallow level's depth isn't the hybrid's own, since the model takes its mass and permittivity from the study in r²SCAN. HSE06 often makes so wide a gap too narrow, by a few tenths of an eV or, in the widest, by over 2 eV, so levels may lie further from one edge or both than is given, and one just inside the true gap may be missed."], "on_the_method": {"known_error": "This sort of defect wasn't checked systematically, but donors' levels deeper than 0.1 eV were 0.3 eV from measured ones on average, and anion vacancies' 0.5 eV."}}, "run_times": {"this_property": ["Our DFT code, r²SCAN single point (14 atoms, 48 k-points): 9 s on 4 vCPUs (AMD EPYC).", "Our DFT code, HSE06 single point with band energies (14 atoms, 50 k-points, bands at 1 k-point): 73 s on 16 vCPUs (AMD EPYC).", "Our DFT code, r²SCAN single point with band energies (14 atoms, 80 k-points, bands at 4 k-points): 11 s on 4 vCPUs (AMD EPYC).", "Our DFT code, r²SCAN DFPT Γ-point phonons, permittivity and Born charges with their ground state (14 atoms, 72 k-points, further k-points of its own for the field's response): 38 s on 16 vCPUs (AMD EPYC).", "pydefect, finite-size charge corrections, 10 runs: 2 to 5 s each on 4 vCPUs (AMD EPYC), summing to 27 s.", "Its runs, timed or not, include those on the perfect crystal, and the semilocal search for the defect's structures."]}}